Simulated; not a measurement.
{"formula": "KCoFe(PO4)2", "space_group": "P2_1/c", "property": "effective masses", "method": {"name": "r²SCAN+U without spin–orbit coupling or phonons, as the bare bands' conductivity masses, averaged over each edge's carriers at 300 K", "program": "The DFT code and BoltzTraP2 26.3.1"}, "notes": ["A carrier's mass is the harmonic mean over directions.", "The distance to the next band is the least at one k-point, among the states within 0.1 eV of the edge.", "A density-of-states mass is that of one band with both spins which would hold as many carriers.", "The moments are held in their order, which a real crystal may have lost at 300 K. Another order, even of nearly the same energy, can halve or double a heavy mass.", "Values are capped at 50 mₑ. A heavier mass is only rough, and the interpolation's noise can make it far too light.", "These masses can depend strongly on the U, and with the same U two codes differed by a quarter in one of our tests. Real carriers in such a crystal may hop as small polarons, which are left out.", "Coordinates of k are in the reciprocal axes of the conventional cell.", "The remaining notes are on the crystal's structure and ground state.", "In our tests on oxides, the gap in r²SCAN with a U missed measured ones by 0.5 eV on average, and was about as often too wide as too narrow.", "r²SCAN+U can choose the wrong magnetic order, or give one to a crystal that really has none."], "caution": "Some of these results are doubtful; see the notes after them.", "structure": {"cell": {"a": 5.172, "b": 14.474, "c": 9.308, "beta": 104.92}, "sites": [["K", "4e", 0.1721, 0.1754, 0.3182], ["Co", "4e", 0.2481, 0.0485, 0.9675], ["Fe", "4e", 0.2266, 0.6284, 0.8826], ["P", "4e", 0.2545, 0.6729, 0.5388], ["P", "4e", 0.3082, 0.0071, 0.6773], ["O", "4e", 0.06, 0.0482, 0.7224], ["O", "4e", 0.0894, 0.5862, 0.471], ["O", "4e", 0.1149, 0.7442, 0.9454], ["O", "4e", 0.2241, 0.5803, 0.0853], ["O", "4e", 0.2306, 0.6896, 0.6975], ["O", "4e", 0.4152, 0.0799, 0.5866], ["O", "4e", 0.4529, 0.167, 0.9653], ["O", "4e", 0.4933, 0.0142, 0.1742]], "relaxed_in": "r²SCAN+U (U = 2.3 eV on Co and 2.5 eV on Fe)", "starting_structure": "a calculated one from the Materials Project"}, "values": {"electron_mass_mₑ": "over 50", "electron_masses_by_direction_mₑ": {"at 2° from [10−1]": 40, "at 27° from the normal to the bc plane": "over 50", "along b": "over 50"}, "electron_density_of_states_mass_mₑ": 14, "effective_density_of_conduction_states_at_300_K_per_cm3": 1.3e+21, "conduction_bottom_at": "near k = (0.24, 0, 0.16)", "distance_to_the_next_conduction_band_of_its_spin_eV": 0.0, "distance_to_the_conduction_bottom_of_the_other_spin_eV": 1.38, "hole_mass_mₑ": 18, "hole_masses_by_direction_mₑ": {"along a": 7.0, "normal to the ab plane": "over 50", "along b": "over 50"}, "hole_density_of_states_mass_mₑ": 8.7, "effective_density_of_valence_states_at_300_K_per_cm3": 6.4e+20, "valence_top_at": "zone-boundary point k = (0.5, 0, −0.5)", "distance_to_the_next_valence_band_of_its_spin_eV": 0.0, "distance_to_the_valence_top_of_the_other_spin_eV": 0.31}, "ground_state": {"method": "r²SCAN+U", "program": "dft", "energy_above_hull_meV_per_atom": 0, "magnetic_order": "ferrimagnetic", "kind_of_order_is_decided_in_this_method": false}, "notes_on_the_results": {"notes": ["Electrons, whose edge lies at a point near k = (0.24, 0, 0.16): 39.9 mₑ at 2° from [10−1], 86 at 27° from the normal to the bc plane and 200 along b, with a harmonic mean of 72. Their density-of-states mass, that of one band with both spins which would hold as many carriers as all their valleys do, is 14.0 mₑ. At the edge's own wavevector, the next band of its spin lies 0.02 eV higher. Among the states within 0.1 eV of the edge, that vertical distance falls to zero. The other spin's edge lies about 1.38 eV higher.", "Holes, whose edge lies at the zone-boundary point k = (0.5, 0, −0.5): 7.03 mₑ along a, 69 normal to the ab plane and 100 along b, with a harmonic mean of 18.0. Their density-of-states mass, that of one band with both spins which would hold as many carriers as all their valleys do, is 8.66 mₑ. Two bands of one spin meet at the edge, to within 5 meV. The other spin's edge lies about 0.31 eV lower.", "A check of the slopes at some points suggests that the interpolation makes the electrons about 8% too heavy.", "The remaining notes are on the crystal's structure and ground state.", "The magnetic order is undecided, since the lowest states are too close to rank with confidence.", "The gap depends on the order: in r²SCAN+U and on the same k-points, another state, with opposed spins and no net moment, has a gap that is 0.16 eV wider."], "on_the_method": {"known_error": "We have no test on magnets or on bands as narrow as its electrons' and holes', whose masses depend strongly on the functional and the U, and whose real carriers often hop as small polarons."}}, "run_times": {"this_property": ["r²SCAN+U single point with band energies, 7 runs (52 atoms, 64 k-points, spin-polarised): from 59 s (bands at 2 k-points) to 4.3 min (bands at 160 k-points) on 16 vCPUs (AMD EPYC), summing to 21 min.", "BoltzTraP2, band interpolation and Boltzmann transport (52 atoms, 24 bands, 109 irreducible k-points): 7 s on 4 vCPUs (AMD EPYC).", "Together these used 5.6 vCPU-hours."]}}